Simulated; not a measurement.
{"step": "SiCH2CHCH2* → CH2CHCH2* + Si*", "face": "PtSi(011)", "about": "Part of a network of reactions for the thermal atomic layer deposition of PtSi on itself. The slab was cut from the crystal at rev-vdW-DF2's lattice (a = 5.657, b = 3.626, c = 5.967 Å), and is 8.2 Å thick, with its lowest 50% of atoms held and Si outermost. In rev-vdW-DF2 it had the lowest surface energy of 37 endings of 9 low-index faces that aren't polar, each in its smallest cell, at chemical potentials midway between those of the film's equilibria with its two neighbouring solids. In rev-vdW-DF2's tests of this slab with Cl, CO and an adatom, a finer k-mesh than the energies' moved an energy of adsorption by up to 0.02 eV (1.4%), and more held layers by 0.11 eV (9.7%), where the percentages are of those energies' mean size.", "method": "Plane-wave PAW DFT in our DFT code. rev-vdW-DF2 made the structures and vibrations, from starts that learned potentials proposed, and r²SCAN+rVV10, optB88-vdW and RPBE are single points on those structures. optB88-vdW is close kin to rev-vdW-DF2, so their agreement shows little, and RPBE has no dispersion, so it binds large fragments too weakly. A star marks what is adsorbed. Each fragment is alone in its cell on a clean face, where a film that grows is crowded and rough. Energies are electronic, with no zero-point energy unless they say so. The slab is Pt48Si48, with its lowest 48 atoms held, in a cell of 1.58 nm² by 25 Å, with a dipole correction. Its k-mesh is 2×2 shifted for structures and 2×2 shifted for energies, which are extrapolated from a Gaussian smearing of 0.2 eV. Each energy had a search for lower electronic states. rev-vdW-DF2's also tested for a magnet, and the other methods have spin only where it found one. Wavenumbers are with the slab held still, so by the reduced mass the stretch of a bond to one of its atoms is too low, by up to about half where that atom is much the lighter. Reactants and products are each at their lowest found, and apart, from runs that aren't among those timed here. Atoms count as bonded within 1.22 times the sum of their covalent radii plus 0.1 Å, and hollows of different stacking aren't told apart.", "search": "The learned potential PET-MAD began 18 scans and 40 guesses with the bonds half made, and refined the lowest, which it also tried at 24 other places. Another learned potential climbed from 32 copies of the lowest tops. DFT tried 3 of the lowest paths, and a lower one may exist. Moves between sites and conformers are taken to be faster than the step. One calculator jumped between all these structures, which is the likely cause of any warning on its trajectory's energy.", "known_errors": ["Against 15 barriers of small molecules on Ru, Rh, Ir and NiAl, derived from measurements (three are those of functionals that match molecular beams, one of them RPBE), the mean absolute error was 0.41 eV (46% of the mean size) in rev-vdW-DF2, 0.50 (55%) in r²SCAN+rVV10, 0.35 (39%) in optB88-vdW and 0.16 (18%) in RPBE. On average rev-vdW-DF2 put the 7 from the gas 0.56 eV (77%) too low, the 5 splittings on the surface 0.29 eV (31%) too low and the 3 recombinations 0.28 eV (22%) too high. In rev-vdW-DF2, 29 differences between them of over 0.2 eV (0.87 on average) were 58% off, and 86% had the right sign. So rev-vdW-DF2 missed our pass mark (0.2 eV and 25%, with differences under 50% off and 85% right in sign). RPBE met it. Trends between faces are barely tested. No measured case had a halogen, a precursor or a large ligand, or was on Mo or a silicide.", "A random 162 steps were searched again on PET-MAD alone, about three times as hard and from another seed. In rev-vdW-DF2 its top was over 0.1 eV lower (about 14% of a typical barrier) in 24, and that much higher in 11. Only 10 of the lower ones were converged saddles that lead to the products, and those were at most 0.5 eV lower.", "As a test of the program alone, VASP made r²SCAN+rVV10 single points on the same structures for 1099 steps of smaller fragments without spin. Its barriers differed from our DFT code's by a mean 0.004 eV (0.6% of their mean size), and by at most 0.03."], "outcome": "The top is a saddle that was converged on DFT's forces, with a negative curvature along its mode. DFT relaxations from its two sides gave the structures before and after it. Those could stop at 0.05 eV/Å, so either may be a shelf and no true minimum.", "top_above_the_reactants_eV": {"rev-vdW-DF2": 0.7, "r²SCAN+rVV10": 0.67, "optB88-vdW": 0.63, "RPBE": 0.61, "range": "0.09 eV, 14% of their mean size (0.07 eV without RPBE)"}, "reaction_energy_eV": {"rev-vdW-DF2": 0.21, "r²SCAN+rVV10": 0.07, "optB88-vdW": 0.23, "RPBE": 0.25, "range": "0.18 eV, 95% of their mean size (0.16 eV without RPBE)", "signs": "agree"}, "rates": {"about": "By transition-state theory, at kT/h over the highest in free energy of the top and the two sides, with no tunnelling, diffusion or count of equivalent paths. Where two fragments meet, a constant is per site, and is to be multiplied by both coverages. The adsorbate's atoms vibrate harmonically on a rigid slab, with imaginary modes and those under 50 cm⁻¹ raised to that, which understates the entropy of what is loosely bound.", "°C": [200, 300, 400], "forward": {"rev-vdW-DF2_zero_point_change_to_the_top_eV": -0.04, "rev-vdW-DF2_prefactor_over_the_top_at_300_°C_per_s": "3.3e+13", "log10_rate_constant_per_s": {"rev-vdW-DF2": [6.4, 7.7, 8.6], "r²SCAN+rVV10": [6.6, 7.9, 8.8], "optB88-vdW": [7.2, 8.3, 9.2], "RPBE": [7.3, 8.5, 9.3], "range": [0.9, 0.8, 0.7], "range_without_RPBE": [0.8, 0.6, 0.6]}}, "backward": {"rev-vdW-DF2_zero_point_change_to_the_top_eV": -0.01, "rev-vdW-DF2_prefactor_over_the_top_at_300_°C_per_s": "1.3e+13", "log10_rate_constant_per_s": {"rev-vdW-DF2": [8.0, 8.9, 9.6], "r²SCAN+rVV10": [6.7, 7.9, 8.7], "optB88-vdW": [8.9, 9.7, 10.3], "RPBE": [9.3, 10.0, 10.5], "range": [2.6, 2.1, 1.8], "range_without_RPBE": [2.2, 1.8, 1.6]}}}, "in_rev-vdW-DF2": {"apart": {"SiCH2CHCH2*": "C to 1 Si (×2); Si to 3 Pt and 2 Si", "CH2CHCH2*": "C to 1 Si (×2); C to 1 Pt", "Si*": "Si to 1 Pt and 2 Si"}, "along_the_path": {"before": {"eV_against_the_top_on_the_structures_mesh": 0.0, "parting_C6–Si9_Å": 2.2, "bonded": "C to 1 Si; Si to 1 Pt and 2 Si"}, "top": {"eV_against_the_top_on_the_structures_mesh": 0.0, "parting_C6–Si9_Å": 2.29, "bonded": "C to 1 Si; Si to 1 Pt and 2 Si"}, "after": {"eV_against_the_top_on_the_structures_mesh": -0.07, "parting_C6–Si9_Å": 3.08, "bonded": "C to 1 Si; Si to 1 Pt and 2 Si"}}, "at_the_top": {"bonds_to_the_slab_Å": {"C1–Si(s)": [1.95], "Si9–Si(s)": [2.4, 2.41], "Si9–Pt(s)": [2.5]}, "own_bonds_Å": {"C1–H2": 1.1, "C1–H3": 1.11, "C1–C4": 1.47, "C4–H5": 1.1, "C4–C6": 1.39, "C6–H7": 1.1, "C6–H8": 1.09, "C6–Si9": 2.29}, "bader_charge_e": -0.1, "bader_charges_e": {"C1": -0.59, "H2": 0.04, "H3": 0.05, "C4": -0.01, "H5": 0.04, "C6": -0.22, "H7": 0.04, "H8": 0.05, "Si9": 0.5}, "work_function_eV": {"clean": 5.07, "with_it": 4.45}, "d_band_centre_of_the_bonded_atoms_when_clean_eV": -3.28, "largest_move_of_a_slab_atom_Å": 0.1, "wavenumbers_cm-1": "29i 77 120 142 205 249 283 300 340 532 692 740 867 885 980 1028 1067 1190 1245 1356 1398 1489 2914 2995 3000 3038 3088", "structure_Å": "C1 0.00 0.00 1.81; H2 0.88 0.61 2.05; H3 -0.89 0.44 2.30; C4 0.14 -1.40 2.24; H5 -0.76 -2.02 2.19; C6 1.29 -2.00 2.73; H7 2.14 -1.35 3.00; H8 1.16 -2.88 3.37; Si9 2.47 -3.28 1.26; Si(s) -0.39 0.27 -0.07; Pt(s) 2.09 -2.90 -1.19; Si(s) 1.92 -5.27 0.01; Si(s) 4.41 -2.69 -0.04"}}, "run_times": ["a search for a fragment's poses with the learned potential PET-MAD (105 atoms): 458 s on 16 vCPUs (AMD EPYC).", "a search for a step's saddles with the learned potential PET-MAD (105 atoms): 1,485 s on 16 vCPUs (Intel Xeon).", "rev-vdW-DF2 search for a saddle and its ends in our DFT code, with the learned potential PET-MAD choosing the steps, 2 runs (105 atoms): 164 to 1,051 s each on 16 vCPUs (AMD EPYC).", "rev-vdW-DF2 relaxation of a slab in our DFT code (96 atoms): 43 s on 16 vCPUs (AMD EPYC).", "rev-vdW-DF2 single point on a slab in our DFT code, with a search for lower electronic states, 3 runs (96 to 105 atoms): 25 to 295 s each on 16 vCPUs (AMD EPYC).", "r²SCAN+rVV10 single point on a slab in our DFT code, with a search for lower electronic states, 2 runs (96 to 105 atoms): 137 to 344 s each on 16 vCPUs (AMD EPYC, Intel Xeon).", "optB88-vdW single point on a slab in our DFT code, with a search for lower electronic states, 2 runs (96 to 105 atoms): 42 to 48 s each on 16 vCPUs (AMD EPYC).", "RPBE single point on a slab in our DFT code, with a search for lower electronic states, 2 runs (96 to 105 atoms): 25 to 43 s each on 16 vCPUs (AMD EPYC).", "searches for saddles and their ends with a learned potential, and not DFT (105 atoms): 27 s on one shared H100.", "rev-vdW-DF2 force constants of an adsorbate by finite differences in our DFT code, 2 runs (105 atoms): 581 to 2,366 s each on 16 vCPUs (AMD EPYC, Intel Xeon)."]}